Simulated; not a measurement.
{"title": "A matched pair for the selective deposition of Ru: Ru(EtCp)₂, with SiMe₃Cl as the inhibitor, on TiN(100) and on Si₃N₄", "precursor": "Ru(EtCp)₂ [bis(ethylcyclopentadienyl)ruthenium]", "inhibitor": "SiMe₃Cl [chlorotrimethylsilane]", "co-reactant": "H₂ [hydrogen]", "series": ["Selective deposition: Ru(EtCp)₂ [bis(ethylcyclopentadienyl)ruthenium], after each inhibitor, on two surfaces. The first is bare TiN(100), and the second is amorphous Si₃N₄ with 4.3 NH₂ and 4.3 NH per nm²"], "method": "Plane-wave PAW DFT, on periodic slabs. Learned potentials quenched any glass and proposed the poses and paths, and r²SCAN+rVV10 refined the lowest, so it gives the structures, bond lengths and charges. The other functionals' energies are single points on those structures, with hybrids only where the slab has a gap. A lower pose or path may exist, and only a few sorts of first reaction were searched. On a layer those were up to three sorts at what is left of the surface, and one attack on the inhibitor.", "known_errors": "Such calculations failed our test of whether they predict a measured selectivity. A kinetic rule, which we fixed beforehand, turned their energies into a call of growth on one surface, on the other, or with no selectivity. It was right for 22 of 50 published cases (44%), where always saying “no selectivity” is right for 25. Of the 25 selective cases it got 6 and had 3 backwards, and it called 9 of the other 25 selective. Where all the functionals agreed it was right for 19 of 38. On 24 further cases it got 11, as does that same guess. This tests the slabs, the energies and that rule together, and says nothing of any one energy's accuracy. The simpler comparisons of rates that are given here weren't tested themselves, and neither they nor the methods' agreement should be read as a forecast of whether or where a film grows. Each surface is one small, ideal patch, which is taken to stay as it is. A rate is that of the most reactive site that was found, however scarce, so a face with few such sites can seem as reactive as one with many. Steps, grain boundaries, dirt, later reactions, the precursor's decomposition in the gas and the growth of nuclei are left out, so a ratio of first steps' rates isn't a film's selectivity. This method's transition states missed our check against measurements: r²SCAN+rVV10 put 18 of 19, mostly of small molecules on silicon and metals, lower against the gas than experiments do, and was off by 0.38 eV on average (76% of their mean size, or 3.7 decades in a rate at 250 °C), and rev-vdW-DF2 by 0.30 eV (59%). A second check judged r²SCAN+rVV10's mean errors by pass marks that we fixed beforehand. Its measurements are mostly of small molecules, and its desorptions mostly of weakly bound ones, near 200 K. The 55 free-energy barriers to desorption from metals were 22% off, mostly too high, which passes, but is no better than guessing one value for all (rev-vdW-DF2 was 30% off, mostly too low, and misses). Without Au and Ag r²SCAN+rVV10's error is 32%, which would miss. The 31 on bare oxides and graphite were 18% off, which passes (rev-vdW-DF2 was 29% off, and misses). The 20 prefactors of desorption were 1.5 decades off, mostly too high, which only just passes, but is no better than guessing one value for all. The 16 free-energy barriers to a first reaction on metals were 26% off, mostly too low, which misses (rev-vdW-DF2 was 26% off, mostly too low, and misses). The 14 free-energy barriers to a layer's decomposition on metals were 51% off, mostly too high, which misses, and is no better than guessing one value for all (rev-vdW-DF2 was 50% off, and misses). The worst was four times too high, in a perfect layer that left its fragments no free site, and 3 more layers gave no value. The 10 chances that a precursor reacts at a collision were 4.2 decades off, too high in 8, which misses, and is no better than guessing one value for all (rev-vdW-DF2 was 4.0 decades off, too high in 8, and misses). About half of those references are our estimates from the dose that saturates a face, whereas the calculation is for its best site. The 12 chances that H₂ or CH₄ reacts at a collision with a metal were 1.6 decades off, too high in 12, which passes (rev-vdW-DF2 was 1.0 decades off, too high in 10, and passes). The 43 full layers' densities were 27% off, which misses. On metals the outcome was right for 42 of 43 molecules that react on heating, and 18 of 27 that leave whole, which misses. Another 5 of its slowest cases hadn't ended. No rate was checked for a precursor of Mo, Ru or Hf, on a native oxide, or for any precursor on a layer. The Si₃N₄ slab isn't in its lowest form. The values here count from the slab as it was prepared, unless they say otherwise.", "definitions": "Energies are electronic ones, in eV, with no zero-point term. A binding energy, a top and a reaction energy count from the surface and the molecule apart, and are negative where they lie lower. A reaction's top is its highest saddle, or what stands in for one, and its products may lie higher still. Its barrier is that top above the whole molecule's bound state, as it's given. No barrier was searched between that state and the gas or a path's start, so the desorption barrier is taken as the binding's size. A reaction's values are those of the site where its path was followed, and its product may lie lower at another. A table of the fastest reaction's rates takes each method's own fastest at each temperature. But on a layer each reaction's way in from the gas was followed too, and gives the top where it's the harder step. A layer's loss counts from the intact layer, with any co-reactant apart. It's that of one of the better-held molecules, so a weaker one may go sooner, and the last ones later. A method that has no value for it is given r²SCAN+rVV10's in the fates. Those and the uptakes are a freshly dosed layer's, before any co-reactant. A star marks what is bound to the surface, and ·H a molecule or ligand that has taken up a hydrogen.", "rates": {"about": "Rates are by transition-state theory, from each named method's energies on r²SCAN+rVV10's structures, with a value for each temperature. The spread is the range of the methods' logarithms. rev-vdW-DF2 and optB88-vdW are close kin, so their agreement shows little. Gases are ideal, with their translation, rigid rotation, symmetry number and spin. Calculated vibrations are r²SCAN+rVV10's harmonic ones, of the whole molecule and of the surface's light atoms that it engages. A small imaginary one counts as real, and any under 50 cm⁻¹ is raised to that. Estimated vibrations come from a rule of ours, which turns a gas's rigid motions into soft vibrations and is fitted to calculated ones, so their prefactors are only typical ones. On 919 calculated states, most of them outside that fit, it misses the free energy's thermal part by 12% on average (about 13-fold in a rate at 280 °C), and by far more with bulky ligands, so it's shifted to match a like calculated state where there is one. For a bulky precursor that is bonded or reacting on an insulator's layer, that shift instead comes from fits of ours to how tightly its structure is held, made on about 4,000 calculated states. With each face left out in turn, they miss those states' thermal part by 5% on average (about threefold in a rate at 250 °C). They're less sure in the most crowded states, and at a top that is no saddle. On a conductor's layer the same fits are used, and are less sure, since they were made on insulators. They're corrected there by half of their mean miss on the clean face, for that precursor or else for others. Every site is taken to cover 0.2 nm², to match the calculated one, to ignore its neighbours and to trap each molecule that strikes it while it's empty. Desorption follows from that by detailed balance. “At once” marks a constant over kT/h, about 10¹³ s⁻¹, where this theory fails and no spread is given. A reaction's rate is how fast an unreacted site is converted for good, if that were its only reaction. A product can fall back until its by-product leaves, or until a further step uses it up, which is assumed to take a second. Only the time that a site spends unreacted is counted, so a rate can exceed that step's. A layer's group that leaves as a molecule counts as lost only once it's in the gas. An H atom that splits off an arriving molecule on a metal is assumed not to return. The rate includes the wait for a molecule, so it can't exceed the collisions, and methods that all reach that limit may still differ on the barrier. Tunnelling, other conformers and a weakly bound molecule's free gliding are left out, so the spread isn't the whole error. These are single steps on an ideal face, and not rates of growth.", "celsius": [150, 250, 350], "pressures_Pa": {"precursor": 10, "inhibitor": 100, "co-reactant": 100}}, "surfaces": {"TiN(100)": {"is": "bare TiN(100)", "work_function_eV": {"r²SCAN+rVV10": 2.79}}, "Si₃N₄": {"is": "amorphous Si₃N₄ with 4.3 NH₂ and 4.3 NH per nm²", "note": "This is one patch of 1.2 nm² of one glass, whose sites differ from each other and from other patches'. Its top has tetrahedra that share an edge, which may be unusually reactive.", "slab's_band_edges_from_the_vacuum_eV": {"r²SCAN+rVV10": {"highest_filled": -4.53, "lowest_empty": -0.76}, "HSE06-D3(BJ)": {"highest_filled": -5.15, "lowest_empty": -0.75}}}}, "precursor_on_the_clean_surfaces": {"TiN(100)": {"cell": "1.16 nm², 104 atoms before the gas, 3×3 k-points and 510 eV", "doubts": ["Some of these results are doubtful; see the notes after them."], "whole_molecule": {"held_by": "no bond or hydrogen bond, going by distances", "shortest_distances_Å": {"its C to the face's Ti": 2.78}, "bader_charge_of_the_bound_molecule_e": -0.08, "binding_energy_eV": {"r²SCAN+rVV10": -1.09, "rev-vdW-DF2": -0.86, "optB88-vdW": -1.1, "spread": "0.24 eV (22%)"}, "vibrations": "calculated", "desorption": {"log10_prefactor_per_second_at_250_C": 17.9, "log10_rate_constant_per_second": {"r²SCAN+rVV10": [5.9, 8.2, 9.8], "rev-vdW-DF2": [8.6, 10.4, 11.6], "optB88-vdW": [5.8, 8.2, 9.7], "spread": [2.8, 2.2, 1.9]}}}, "fastest_reaction_by_r²SCAN+rVV10_at_250_C": {"equation": "Ru(EtCp)₂ → C₁₄H₁₇Ru* + H*, by C–H scission, on the face's metal atoms", "doubts": ["Some of these results are doubtful; see the notes after them."], "sort": "scission of one of its C–H bonds on the face's metal atoms", "lengths_at_its_top_Å": {"C–H, parting": 2.07}, "bader_charge_of_the_gas's_atoms_at_its_end_e": -1.14, "reaction_energy_eV": {"r²SCAN+rVV10": -0.68, "rev-vdW-DF2": -0.2, "optB88-vdW": -0.58, "spread": "0.48 eV (71%)"}, "vibrations": "calculated", "log10_prefactor_per_second_at_250_C": 13.2, "notes_on_the_results": {"doubts": ["By r²SCAN+rVV10 at 250 °C its H could return within a second, so its rate holds only if that H is carried off.", "On its path the molecule comes near its periodic image, so the values include that contact.", "Its reaction energy is that of a lower form of the product, to which no way was calculated."]}}, "other_reactions": [{"equation": "Ru(EtCp)₂ → C₁₄H₁₇Ru* + H*, by C–H scission, with the H going to the face's N", "doubts": ["Some of these results are doubtful; see the notes after them."], "r²SCAN+rVV10": {"reaction_energy_eV": -0.38}, "notes_on_the_results": {"doubts": ["At 250 °C its product mostly falls back.", "On its path the molecule comes near its periodic image, so the values include that contact."]}}, {"equation": "Ru(EtCp)₂ → Ru(EtCp)* + EtCp*", "r²SCAN+rVV10": {"reaction_energy_eV": -1.98}}], "notes_on_the_results": {"doubts": ["The program warned of the electronic state or energy of the bound molecule (density in vacuum)."]}}, "Si₃N₄": {"cell": "1.16 nm², 105 atoms before the gas, 1×1 k-points and 510 eV", "doubts": ["Some of these results are doubtful; see the notes after them."], "whole_molecule": {"held_by": "no bond or hydrogen bond, going by distances", "shortest_distances_Å": {"its H to the face's Si": 2.65}, "bader_charge_of_the_bound_molecule_e": -0.01, "binding_energy_eV": {"r²SCAN+rVV10": -0.91, "rev-vdW-DF2": -0.8, "optB88-vdW": -1.08, "HSE06-D3(BJ)": -1.05, "ωB97M-V": -1.04, "spread": "0.28 eV (31%)"}, "vibrations": "calculated", "desorption": {"log10_prefactor_per_second_at_250_C": 17.6, "log10_rate_constant_per_second": {"r²SCAN+rVV10": [8.0, 9.8, 11.0], "rev-vdW-DF2": [9.3, 10.9, 12.0], "optB88-vdW": [6.0, 8.2, 9.7], "HSE06-D3(BJ)": [6.3, 8.5, 9.9], "ωB97M-V": [6.5, 8.6, 10.0], "spread": [3.3, 2.7, 2.3]}}}, "fastest_reaction_by_r²SCAN+rVV10_at_250_C": {"equation": "N–H* + Ru(EtCp)₂ → N–Ru(EtCp)* + EtCpH", "doubts": ["Some of these results are doubtful; see the notes after them."], "sort": "exchange of its EtCp with the face's N–H", "lengths_at_its_top_Å": {"N–H, parting": 1.43, "H–C, forming": 1.29, "Ru–N, forming": 2.11}, "reaction_energy_with_the_by_product_in_the_gas_eV": {"r²SCAN+rVV10": 1.74, "rev-vdW-DF2": 1.67, "optB88-vdW": 1.47, "HSE06-D3(BJ)": 1.69, "ωB97M-V": 1.82, "spread": "0.35 eV (20%)"}, "desorption_barrier_of_the_by_product_eV": {"r²SCAN+rVV10": 0.66, "rev-vdW-DF2": 0.56, "optB88-vdW": 0.74, "HSE06-D3(BJ)": 0.54, "ωB97M-V": 0.48, "spread": "0.26 eV (39%)"}, "vibrations": "calculated", "log10_prefactor_per_second_at_250_C": 12.3, "notes_on_the_results": {"doubts": ["A stretch of its way has no located saddle, and a higher one may lie there.", "A path with a saddle 0.18 eV lower was passed over, for its poorer product or its other stages."]}}, "notes_on_the_results": {"doubts": ["The bound molecule comes within 2.7 Å of its periodic image, so its energy includes that contact."]}}}, "inhibitor_on_the_clean_surfaces": {"TiN(100)": {"cell": "1.16 nm², 104 atoms before the gas, 3×3 k-points and 510 eV", "doubts": ["Some of these results are doubtful; see the notes after them."], "whole_molecule": {"held_by": "1 bond between its Cl and the face's Ti", "shortest_distances_Å": {"its Cl to the face's Ti": 2.8}, "bader_charge_of_the_bound_molecule_e": -0.05, "binding_energy_eV": {"r²SCAN+rVV10": -0.71, "rev-vdW-DF2": -0.57, "optB88-vdW": -0.71, "spread": "0.14 eV (20%)"}, "vibrations": "calculated", "desorption": {"log10_prefactor_per_second_at_250_C": 16.2, "log10_rate_constant_per_second": {"r²SCAN+rVV10": [8.9, 10.3, 11.2], "rev-vdW-DF2": [10.5, 11.6, 12.3], "optB88-vdW": [8.9, 10.3, 11.2], "spread": [1.6, 1.3, 1.1]}}}, "fastest_reaction_by_r²SCAN+rVV10_at_250_C": {"equation": "SiMe₃Cl → SiMe₃* + Cl*", "doubts": ["Some of these results are doubtful; see the notes after them."], "sort": "scission of its Si–Cl bond", "lengths_at_its_top_Å": {"Si–Cl, parting": 2.42}, "bader_charge_of_the_gas's_atoms_at_its_end_e": -1.06, "vibrations": "calculated", "log10_prefactor_per_second_at_250_C": 12.4, "notes_on_the_results": {"doubts": ["By r²SCAN+rVV10 at 250 °C its product mostly falls back, so its rate rests on the assumed further step, and would be higher if that is quicker, as when its parts move apart on the metal or one of them desorbs."]}}, "other_reactions": [{"equation": "SiMe₃Cl → SiC₃H₉* + Cl*", "doubts": ["Some of these results are doubtful; see the notes after them."], "notes_on_the_results": {"doubts": ["Its reaction energy is that of a lower form of the product, to which no way was calculated."]}}, {"equation": "SiMe₃Cl → C₃H₈ClSi* + H*, by C–H scission, with the H going to the face's N", "notes_on_the_results": {"doubts": ["At 250 °C its product mostly falls back."]}}], "notes_on_the_results": {"doubts": ["The program warned of the electronic state or energy of the bound molecule (density in vacuum)."]}}, "Si₃N₄": {"cell": "1.16 nm², 105 atoms before the gas, 1×1 k-points and 510 eV", "whole_molecule": {"held_by": "no bond or hydrogen bond, going by distances", "shortest_distances_Å": {"its Cl to the face's H": 2.7}, "bader_charge_of_the_bound_molecule_e": 0.0, "binding_energy_eV": {"r²SCAN+rVV10": -0.55, "rev-vdW-DF2": -0.52, "optB88-vdW": -0.67, "HSE06-D3(BJ)": -0.66, "ωB97M-V": -0.61, "spread": "0.15 eV (27%)"}, "vibrations": "calculated", "desorption": {"log10_prefactor_per_second_at_250_C": 16.1, "log10_rate_constant_per_second": {"r²SCAN+rVV10": [10.8, 11.8, 12.5], "rev-vdW-DF2": [11.2, 12.2, 12.8], "optB88-vdW": [9.4, 10.7, 11.6], "HSE06-D3(BJ)": [9.5, 10.8, 11.6], "ωB97M-V": [10.1, 11.3, 12.0], "spread": [1.8, 1.5, 1.2]}}}, "fastest_reaction_by_r²SCAN+rVV10_at_250_C": {"equation": "N–H* + SiMe₃Cl → N–SiMe₃* + HCl", "sort": "exchange of its Cl with the face's N–H", "lengths_at_its_top_Å": {"N–H, parting": 1.02, "Si–Cl, parting": 2.52, "Si–N, forming": 2.01}, "reaction_energy_with_the_by_product_in_the_gas_eV": {"r²SCAN+rVV10": 0.16, "rev-vdW-DF2": 0.14, "optB88-vdW": 0.01, "HSE06-D3(BJ)": -0.01, "ωB97M-V": 0.04, "spread": "0.17 eV (106%)"}, "vibrations": "calculated", "log10_prefactor_per_second_at_250_C": 10.4, "notes_on_the_results": {"doubts": ["At its path's end the HCl has given its proton to another atom, so its desorption energy includes its forming again."]}}}}, "inhibitor_layers": {"TiN(100)": {"form": "a layer of SiC₃H₉ and Cl from SiMe₃Cl, held by Si–Ti bonds (SiMe₃Cl → SiC₃H₉* + Cl*)", "doubts": ["Some of these results are doubtful; see the notes after them."], "molecules_in_the_cell": 4, "molecules_per_nm2": 2.2, "height_Å": 4.8, "bonds_to_the_face_of_its_largest_fragment": {"Si–Ti": {"for_each_molecule": 1.0, "mean_Å": 2.66}}, "share_of_the_face_hidden_from_above": 0.9, "widest_opening_from_above_Å": 1.8, "widest_opening_with_one_missing_Å": 4.4, "energy_of_adding_the_first_eV": {"r²SCAN+rVV10": -1.01, "rev-vdW-DF2": -0.68, "optB88-vdW": -0.9, "spread": "0.33 eV (33%)"}, "loss_by_heat": {"equation": "SiC₃H₉* + Cl* → SiC₂H₆Cl* + CH₃*", "doubts": ["Only the scission of one of each molecule's Si–C bonds was searched. Its other bonds may part far sooner.", "Some of these results are doubtful; see the notes after them."], "reaction_energy_eV": {"r²SCAN+rVV10": 0.56, "rev-vdW-DF2": 0.53, "optB88-vdW": 0.51, "spread": "0.05 eV (9%)"}, "vibrations": "calculated and estimated", "log10_rate_of_crossing_its_top_per_molecule_per_second": {"r²SCAN+rVV10": [1.1, 3.4, 5.0], "rev-vdW-DF2": [2.2, 4.3, 5.8], "optB88-vdW": [2.5, 4.6, 6.0], "spread": [1.4, 1.2, 1.0]}, "notes_on_the_results": {"doubts": ["By r²SCAN+rVV10 at 250 °C its product mostly falls back, so its rate of crossing is an upper limit on its decomposing by this path.", "In SiC₃H₉* + Cl* → SiC₂H₆Cl* + CH₃* nothing was followed to the gas. Its products lie where the path ended, which may be far above their lowest places. So the molecule may decompose nearly as fast as it crosses that top."]}}, "loss_by_H₂": {"equation": "C₃H₉Si* + H₂ → C₃H₁₀Si + H*", "doubts": ["Some of these results are doubtful; see the notes after them."], "reaction_energy_with_the_by_product_in_the_gas_eV": {"r²SCAN+rVV10": 0.66, "rev-vdW-DF2": 0.65, "optB88-vdW": 0.79, "spread": "0.14 eV (21%)"}, "vibrations": "calculated", "log10_rate_per_molecule_per_second": {"r²SCAN+rVV10": [-4.5, -3.0, -1.9], "rev-vdW-DF2": [-4.7, -3.1, -2.0], "optB88-vdW": [-5.0, -3.3, -2.2], "spread": [0.5, 0.3, 0.3]}, "notes_on_the_results": {"doubts": ["This is of H₂'s binding. No bound state of the whole molecule was found.", "The layer is crowded, in that its weakest molecule gains 0.4 eV less than a lone one in r²SCAN+rVV10. Any one molecule's loss can relieve that, so a fast loss may only thin the layer."]}}, "notes_on_the_results": {"doubts": ["The program warned of the cell with 1 molecule (density in vacuum).", "The program warned of the cell with 2 molecules (density in vacuum).", "The program warned of the cell with 3 molecules (density in vacuum).", "The program warned of the cell with 4 molecules (density in vacuum).", "The program warned of the cell with 5 molecules (density in vacuum).", "The program warned of the layer with a hole (density in vacuum)."]}}, "Si₃N₄": {"form": "a layer of SiC₃H₉ from SiMe₃Cl, held by Si–N bonds, in place of some of the face's H (SiMe₃Cl + H* → SiC₃H₉* + HCl)", "molecules_in_the_cell": 3, "molecules_per_nm2": 2.6, "height_Å": 3.5, "bonds_to_the_face": {"Si–N": {"for_each_molecule": 1.0, "mean_Å": 1.74}}, "share_of_the_face_hidden_from_above": 0.77, "widest_opening_from_above_Å": 3.9, "widest_opening_with_one_missing_Å": 4.4, "face's_protons_left_in_the_cell": {"N–H": 12}, "energy_of_adding_the_first_eV": {"r²SCAN+rVV10": 0.16, "rev-vdW-DF2": 0.14, "optB88-vdW": 0.01, "HSE06-D3(BJ)": -0.01, "ωB97M-V": 0.04, "spread": "0.17 eV (106%)"}, "notes_on_the_results": {"doubts": ["By r²SCAN+rVV10 this form wouldn't be taken up in 100 s at 100 Pa and then stay for a second, between 100 and 300 °C, so the layer may not form.", "At 200 °C, with the inhibitor at 100 Pa and what it gives off at 0.1 Pa, this layer's free energy is about 0.4 eV a cell above that of a layer of 2 molecules, by r²SCAN+rVV10 and a lone molecule's thermal terms. So it would fill only with more of the inhibitor, or less of that gas."]}}}, "precursor_on_a_full_layer": {"TiN(100)": {"note": "These take the layer as given, though r²SCAN+rVV10 doesn't show it to stay at 150 or 250 or 350 °C.", "cell": "1.78 nm², with 216 atoms in the slab and its layer, 2×2 k-points and a cutoff of 510 eV", "not_searched": ["The clean face's reaction Ru(EtCp)₂ → Ru(EtCp)* + EtCp* wasn't searched here.", "The clean face's reaction Ru(EtCp)₂ → C₁₄H₁₇Ru* + H*, by C–H scission, with the H going to the face's N wasn't searched here.", "The products of scission of one of its C–H bonds on the face's metal atoms didn't keep their bonds as DFT relaxed them."], "whole_molecule": {"held_by": "no bond or hydrogen bond, going by distances", "shortest_distances_Å": {"its H to an inhibitor's Cl": 2.75}, "height_of_its_Ru_above_the_undisturbed_layer's_highest_heavy_atom_Å": 2.4, "bader_charge_of_the_bound_molecule_e": 0.02, "binding_energy_eV": {"r²SCAN+rVV10": -0.78, "rev-vdW-DF2": -0.71, "optB88-vdW": -1.0, "spread": "0.29 eV (37%)"}, "vibrations": "estimated", "desorption": {"log10_prefactor_per_second_at_250_C": 18.2, "log10_rate_constant_per_second": {"r²SCAN+rVV10": [10.3, 11.8, 12.8], "rev-vdW-DF2": [11.2, 12.5, "at once"], "optB88-vdW": [7.7, 9.7, 11.1], "spread": [3.5, 2.8, null]}}}}, "Si₃N₄": "It wasn't calculated, since this layer isn't shown to stay at any of these temperatures, by any of the methods."}, "precursor_on_a_layer_with_one_molecule_missing": {"TiN(100)": {"note": "These take the layer as given, though r²SCAN+rVV10 doesn't show it to stay at 150 or 250 or 350 °C.", "cell": "1.78 nm², with 202 atoms in the slab and its layer, 2×2 k-points and a cutoff of 510 eV", "not_searched": ["The clean face's reaction Ru(EtCp)₂ → Ru(EtCp)* + EtCp* wasn't searched here.", "The clean face's reaction Ru(EtCp)₂ → C₁₄H₁₇Ru* + H*, by C–H scission, with the H going to the face's N wasn't searched here.", "The products of scission of one of its C–H bonds on the face's metal atoms didn't keep their bonds as DFT relaxed them."], "whole_molecule": {"held_by": "no bond or hydrogen bond, going by distances", "shortest_distances_Å": {"its C to the face's Ti": 2.75}, "height_of_its_Ru_above_the_undisturbed_layer's_highest_heavy_atom_Å": 0.4, "bader_charge_of_the_bound_molecule_e": 0.03, "binding_energy_eV": {"r²SCAN+rVV10": -1.6, "rev-vdW-DF2": -1.35, "optB88-vdW": -1.69, "spread": "0.34 eV (21%)"}, "vibrations": "estimated", "desorption": {"log10_prefactor_per_second_at_250_C": 18.2, "log10_rate_constant_per_second": {"r²SCAN+rVV10": [0.6, 4.0, 6.2], "rev-vdW-DF2": [3.4, 6.3, 8.2], "optB88-vdW": [-0.6, 3.0, 5.5], "spread": [4.0, 3.3, 2.7]}}}, "fastest_reaction_by_r²SCAN+rVV10_at_250_C": {"equation": "[Cl]* + Ru(EtCp)₂ → EtCp* + [Cl]Ru(EtCp), where the inhibitor's group is in square brackets", "sort": "an attack at the Cl that anchors the inhibitor, with a ligand going to the face's Ti", "reaction_energy_with_the_by_product_in_the_gas_eV": {"r²SCAN+rVV10": 2.08, "rev-vdW-DF2": 2.07, "optB88-vdW": 1.83, "spread": "0.25 eV (12%)"}, "vibrations": "estimated", "notes_on_the_results": {"doubts": ["Its energy rises all the way to its products, with no transition state.", "In the learned potential its products didn't keep the equation's bonds while they lay together on the surface, so only their energy apart is given."]}}}, "Si₃N₄": "It wasn't calculated, since this layer isn't shown to stay at any of these temperatures, by any of the methods."}, "comparison": {"about": "These are calculated steps on ideal slabs, and no forecast of whether or where a film grows, even where the methods agree. A rule that we built on such steps called 22 of 50 published cases of selective deposition rightly (44%), where always saying “no selectivity” gets 25. What follows comes from the same states as the rates above. The precursor's uptake is how often an empty site gains it for at least a second. Where the bound molecule stays that long, every collision is assumed to count, less any that a calculated saddle before that state turns back. Otherwise it's the collisions times the chance of its likeliest reaction that leaves its central atom there. It has a range where a product can fall back or carry that atom off, or where the whole molecule, if it ignored its neighbours, would fill most sites but leaves within a second, as the further step that uses that state up takes a second or no time. Where r²SCAN+rVV10 has a by-product leave within that second, its calculated exit is the further step, and gives no range. By our own criterion the inhibitor stays where a lone molecule takes the layer's form within 100 s at 100 Pa, and then can't return to the gas within a second. A form that loses an H to a metal, or an acidic one to a bare metallic nitride's N or a metal's adsorbed O (whose hop to the metal is assumed), stays instead unless it's over 0.2 eV uphill in free energy, with that H adsorbed or gone as H₂ at 0.1 Pa, and always where we lack the H's energy. The layer is then taken to be complete, unless heat removes one of its molecules, or takes one over the top of a scission on a metal (other than a β hydrogen's), within a second, which may only thin it, and the precursor then has no rate. Nor has it where a form that wouldn't last crosses such a top, or loses one of two fragments other than H, sooner than it returns to the gas. Otherwise, where no form stays the surface is taken to be clean, though a few molecules may still break there, and where only another form does, whose layer wasn't calculated, the precursor has no rate. A layer is full by our own cut-off on what a further molecule gains, and a missing molecule's site is as it was before the inhibitor came. Further bonds, cross-links and reactions of a molecule's leftover ligands are left out, and only a few sorts of loss were searched. A form that has given off a by-product is assumed not to return, though on a hydroxylated oxide it might, by taking a neighbouring OH's proton.", "the_inhibitor's_fate": {"TiN(100)": {"note": "These leave out a possible way of decomposing, which wasn't searched.", "r²SCAN+rVV10": ["thins or decomposes", "thins or decomposes", "thins or decomposes"], "rev-vdW-DF2": ["doesn't stay", "doesn't stay", "thins or decomposes"], "optB88-vdW": ["thins or decomposes", "thins or decomposes", "thins or decomposes"]}, "Si₃N₄": {"r²SCAN+rVV10": ["reacts too slowly to stay", "reacts too slowly to stay", "reacts too slowly to stay"], "rev-vdW-DF2": ["reacts too slowly to stay", "reacts too slowly to stay", "reacts too slowly to stay"], "optB88-vdW": ["reacts too slowly to stay", "reacts too slowly to stay", "reacts too slowly to stay"], "HSE06-D3(BJ)": ["reacts too slowly to stay", "reacts too slowly to stay", "reacts too slowly to stay"], "ωB97M-V": ["reacts too slowly to stay", "reacts too slowly to stay", "reacts too slowly to stay"]}}, "log10_of_the_precursor's_uptake_on_TiN(100)_over_that_on_Si₃N₄": {"without the inhibitor": {"r²SCAN+rVV10": ["16.6 to 21.8", "13.5 to 17.7", "11.4 to 15.0"], "rev-vdW-DF2": ["14.8 to 18.7", "12.1 to 15.2", "10.2 to 12.9"], "optB88-vdW": ["14.2 to 17.1", "11.6 to 13.9", "9.8 to 11.8"], "spread": [4.7, 3.8, 3.2]}}, "at_250_C": {"the inhibitor": "By r²SCAN+rVV10, on TiN(100) the inhibitor thins or decomposes, and on Si₃N₄ it reacts too slowly to stay. On TiN(100) heat breaks up a better-held molecule of the layer in very roughly 10^-3 s (SiC₃H₉* + Cl* → SiC₂H₆Cl* + CH₃*, +0.6 eV), though its fragments may rejoin. What that leaves can differ from the calculated gap. On TiN(100) H₂ removes a better-held molecule of the layer in about 10^3 s (C₃H₉Si* + H₂ → C₃H₁₀Si + H*, +0.7 eV), which may only thin it, as it's crowded. What that leaves can differ from the calculated gap. By rev-vdW-DF2, on TiN(100) it doesn't stay.", "without the inhibitor": "By r²SCAN+rVV10, on TiN(100) the precursor is taken up by reacting (Ru(EtCp)₂ → C₁₄H₁₇Ru* + H*, by C–H scission, on the face's metal atoms), at about 10^-3 s⁻¹, or at about 10^1 s⁻¹ if the product of another path (Ru(EtCp)₂ → C₁₄H₁₇Ru* + H*, by C–H scission, with the H going to the face's N), which can fall back, is used up at once. On TiN(100) that holds only if the H that it loses doesn't return. On Si₃N₄ the precursor is taken up by reacting (N–H* + Ru(EtCp)₂ → N–Ru(EtCp)* + EtCpH), at under 10^-10 s⁻¹. On Si₃N₄ part of that reaction's way has no calculated top, so the rate may be too high. On Si₃N₄ that reaction may have an easier way than the one that is given, so the rate may be too low. Its calculated uptake is at least tenfold faster on TiN(100) by all 3 methods."}}, "run_times": {"about": "Measured hours of all the calculations that this pair draws on, most of which other records share. A card is a GPU.", "programs": ["dft", "dft", "PET-MAD-S 1.6.0", "simple-dftd3 1.7"], "r²SCAN+rVV10": {"core_hours": 1560.24, "card_hours": 0.33}, "rev-vdW-DF2": {"core_hours": 126.75}, "optB88-vdW": {"core_hours": 151.9}, "HSE06-D3(BJ)": {"core_hours": 0.28, "card_hours": 0.08}, "ωB97M-V": {"core_hours": 0.68, "card_hours": 0.14}, "searches, and other runs": {"core_hours": 530.93, "card_hours": 0.19}}}